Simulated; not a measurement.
{"material": "amorphous SiO₂/largely crystalline HfO₂ with an oxide layer of 75% Sr and 25% Ti", "family": "dipole layers between amorphous silica and largely crystalline hafnia", "design": {"dopant": "Ti", "codopant": "Sr", "share": 75}, "added_cations_1e14_per_cm2": {"Sr": 5.44, "Ti": 1.81}, "method": "Learned potentials made this structure. NEP89 quenched the two films, and PET-MAD relaxed them, and then, with every mass set to 25 u, melted the middle of the stack at 5000 K, held it at 3200 K for 4.5 ps, cooled it to 1400 K in 9 ps and then to 100 K, and relaxed it. r²SCAN at 500 eV (PAW, Γ point, dipole correction) then relaxed it for up to 12 steps, towards 0.12 eV/Å. Atoms tagged 0 stayed where the potentials put them, and those tagged 2 moved as one body. The undoped stacks' and crystalline oxides' values were calculated beforehand in the DFT code, with the same PAW files. A threshold shift is the vacuum step of a blank, which is the same stack with a layer of HfO₂, less this stack's.", "check_against_measurements": "This method missed its check: for six elements, differences between mean shifts were 0.32 V off, where 0.25 was allowed and predicting no change gives 0.44. That supports a large change's direction, and not its size. The other quantities are unchecked. Measured with Sr alone, in other stacks: the most negative of five caps of unknown dose (Kirsch et al., Applied Physics Letters, 2008), whose shifts were 0.25 to 0.6 V in size (Sivasubramani et al., VLSI Symposium 2007). Measured with Ti alone, in other stacks: about +0.25 V for 1 nm of its oxide (Maeng et al., Applied Physics Letters 96, 082905, 2010).", "limits": "There is no silicon channel, gate metal or fixed charge, and the layer was put at the interface by hand. The potentials have no explicit long-range electrostatics. PET-MAD's energies favour large dipoles more than r²SCAN's do, so it probably exaggerates differences between layers. The slab's free faces can set its gap. The melt's height is fixed by an assumed volume for each oxide, which the added thickness mostly repeats.", "note": "This is one small glass. Its step scatters from glass to glass by 0.6 to 1.2 V, depending on the layer, so only the mean of many is a prediction. A state's shares are as the DFT code divides it among the atoms, and another division would give other shares.", "zero_of_the_shifts": "The blank only adds HfO₂ to HfO₂, which should shift nothing, yet its vacuum step lies 0.26 ± 0.05 V from that of the stack with no layer, for an unknown cause. So the zero of these shifts is unsure by about that much, and those from the blank were mostly more negative than the measured ones.", "threshold_shift_of_all_cells_V": {"mean": -0.927, "standard_error": 0.08, "cells": 128, "mean_from_the_stack_with_no_layer": -0.662}, "r2SCAN": {"vacuum_step_hafnia_less_silica_eV": -0.748, "slab_gap_eV": 3.315, "highest_filled_state_shares": {"Si": 0.02, "O": 0.94, "Hf": 0.01, "Sr": 0.02, "Ti": 0.0}, "lowest_empty_state_shares": {"Si": 0.0, "O": 0.19, "Hf": 0.03, "Sr": 0.0, "Ti": 0.78}, "threshold_shift_V": -1.085, "largest_force_left_eV_per_angstrom": 0.746, "dopants": {"Sr": {"effective_coordination_number": 5.46, "oxygen_bond_angstrom": 2.539, "share_of_its_oxygens_on_Si": 0.72, "share_of_its_oxygens_on_Hf": 0.34}, "Ti": {"effective_coordination_number": 3.99, "oxygen_bond_angstrom": 1.874, "share_of_its_oxygens_on_Si": 0.11, "share_of_its_oxygens_on_Hf": 0.67}}, "Si_O_Si_bridges": 41, "oxygens_on_one_Si": 14, "O_O_bonds": 0}, "structure_from_the_learned_potentials": {"cell_angstrom": [10.5, 10.5, 29.0], "elements": "Si O O O O Si O Si O O O O O O O O Si O O O O Si Si O Si Si Si Si O O O O O O O O O Si O O O Si Si O O O Si O Si Si Si Si O O Si O O O O O O O Si Si O O Si Si O Si O O Hf O O O Hf O O Hf O Hf Hf Hf O O O Hf Hf Hf O O O O O O O O O O O Hf O Hf Hf O O O Hf Hf O Hf O Hf O O O O O Hf Hf O O O O O Hf O O O O Hf Hf O Hf O O O O O O O Hf Hf Sr O O Sr Sr O Sr O Ti Ti O Sr Sr O O O O O", "tags": "111110011001101000000000011101110111111111001001100110110110101100000001212111111121211212121212122122221121111111212222212221112212211122221222111111111111111111", "positions_angstrom": [[2.635, 10.101, 10.966], [2.061, 10.098, 16.198], [9.203, 10.088, 12.661], [2.782, 8.704, 11.692], [4.129, 10.483, 10.368], [8.188, 0.898, 6.76], [1.486, 5.811, 5.111], [2.071, 3.081, 15.28], [0.233, 5.503, 12.04], [5.612, 6.841, 7.107], [10.018, 4.666, 8.37], [7.023, 3.301, 10.44], [8.446, 0.899, 18.344], [2.063, 1.444, 7.731], [8.685, 9.131, 10.385], [3.98, 1.221, 5.782], [5.26, 0.381, 6.353], [0.76, 6.857, 7.426], [5.217, 0.581, 7.953], [10.128, 4.132, 5.864], [8.543, 2.496, 7.086], [6.962, 6.324, 7.906], [1.515, 7.2, 6.02], [6.756, 0.891, 5.948], [4.861, 9.972, 9.061], [1.609, 5.012, 11.355], [1.547, 2.109, 12.563], [0.784, 0.58, 16.246], [9.312, 0.175, 5.785], [1.438, 4.481, 14.792], [8.156, 5.502, 11.388], [3.004, 5.607, 12.011], [3.102, 7.544, 6.234], [9.178, 7.515, 12.637], [3.223, 3.084, 16.39], [2.182, 0.756, 11.988], [6.247, 9.336, 9.622], [9.447, 0.787, 13.768], [1.685, 10.131, 9.696], [10.405, 1.571, 9.349], [6.459, 5.72, 9.337], [4.437, 5.417, 12.9], [1.259, 4.335, 5.824], [4.125, 8.691, 8.368], [1.577, 5.511, 9.77], [7.865, 5.227, 7.04], [2.407, 1.551, 6.1], [6.858, 8.678, 12.238], [9.232, 5.868, 12.556], [0.943, 5.465, 8.247], [9.067, 4.085, 7.119], [7.765, 9.141, 9.05], [7.326, 3.08, 16.375], [0.387, 9.993, 7.65], [8.458, 8.808, 11.993], [10.466, 1.81, 12.924], [1.448, 0.438, 5.404], [2.498, 6.193, 16.449], [4.761, 6.96, 13.487], [7.754, 7.709, 8.338], [10.228, 0.078, 15.056], [8.077, 10.421, 8.105], [6.824, 4.821, 10.718], [1.185, 5.945, 15.516], [0.643, 8.482, 5.467], [5.111, 9.277, 6.028], [0.287, 9.986, 6.026], [4.492, 8.036, 6.912], [2.027, 2.975, 5.367], [0.948, 0.635, 8.651], [1.867, 4.512, 7.327], [1.644, 3.381, 11.561], [8.442, 9.765, 22.351], [8.903, 4.291, 18.076], [4.561, 9.758, 23.837], [5.963, 2.673, 19.837], [2.444, 2.966, 18.412], [3.186, 1.014, 18.348], [1.163, 4.537, 18.255], [2.201, 6.331, 18.527], [8.694, 8.189, 18.224], [4.801, 8.065, 19.784], [0.608, 1.004, 23.448], [2.15, 9.667, 18.429], [7.327, 1.016, 22.068], [8.701, 6.228, 20.091], [0.744, 9.76, 19.973], [5.859, 1.011, 23.461], [7.391, 6.463, 18.525], [3.199, 6.249, 22.357], [3.475, 8.069, 18.253], [1.752, 9.751, 23.875], [5.983, 6.382, 20.036], [4.562, 6.253, 23.839], [3.458, 6.339, 20.231], [1.754, 6.249, 23.876], [0.934, 7.978, 18.122], [7.007, 6.265, 23.889], [1.757, 2.75, 23.875], [0.692, 6.257, 19.971], [4.612, 4.509, 21.874], [0.61, 8.002, 23.452], [4.608, 1.006, 21.876], [0.609, 4.502, 23.451], [8.599, 4.645, 15.938], [8.091, 1.505, 14.04], [4.565, 2.761, 23.83], [6.355, 4.636, 18.33], [7.443, 2.744, 18.419], [10.097, 8.006, 19.714], [10.264, 5.759, 16.313], [4.748, 0.983, 19.706], [3.491, 2.819, 20.187], [10.168, 4.427, 19.67], [9.854, 1.016, 21.864], [0.382, 0.37, 17.795], [9.859, 8.01, 21.868], [4.612, 8.001, 21.879], [9.812, 9.765, 23.822], [5.858, 4.511, 23.463], [8.445, 6.265, 22.357], [6.026, 9.825, 20.157], [7.33, 8.013, 22.071], [7.008, 2.763, 23.883], [7.004, 9.763, 23.88], [0.746, 2.53, 19.591], [4.989, 4.561, 19.844], [8.649, 9.732, 20.23], [2.081, 1.002, 22.06], [9.813, 6.26, 23.83], [8.738, 2.773, 20.172], [8.443, 2.766, 22.352], [3.198, 9.752, 22.358], [3.468, 9.751, 20.189], [9.986, 0.924, 19.689], [3.677, 4.656, 18.365], [9.856, 4.513, 21.868], [2.085, 8.0, 22.067], [7.329, 4.518, 22.073], [2.081, 4.501, 22.062], [0.887, 2.204, 16.058], [9.815, 2.761, 23.824], [5.86, 8.009, 23.466], [3.197, 2.753, 22.353], [4.689, 7.514, 10.834], [6.253, 8.199, 18.277], [7.189, 8.958, 15.107], [4.844, 5.013, 16.222], [6.23, 0.974, 15.44], [7.455, 6.124, 16.42], [9.366, 8.05, 15.779], [5.523, 5.291, 11.641], [5.985, 8.517, 13.922], [7.28, 9.795, 18.803], [4.855, 9.807, 14.13], [2.602, 8.79, 14.129], [8.705, 1.769, 10.835], [0.932, 7.194, 14.559], [8.828, 5.185, 13.96], [4.511, 4.319, 13.997], [6.053, 0.709, 18.055], [2.391, 2.261, 13.927]]}, "structure_after_r2SCAN": {"cell_angstrom": [10.5, 10.5, 29.0], "elements": "Si O O O O Si O Si O O O O O O O O Si O O O O Si Si O Si Si Si Si O O O O O O O O O Si O O O Si Si O O O Si O Si Si Si Si O O Si O O O O O O O Si Si O O Si Si O Si O O Hf O O O Hf O O Hf O Hf Hf Hf O O O Hf Hf Hf O O O O O O O O O O O Hf O Hf Hf O O O Hf Hf O Hf O Hf O O O O O Hf Hf O O O O O Hf O O O O Hf Hf O Hf O O O O O O O Hf Hf Sr O O Sr Sr O Sr O Ti Ti O Sr Sr O O O O O", "tags": "111110011001101000000000011101110111111111001001100110110110101100000001212111111121211212121212122122221121111111212222212221112212211122221222111111111111111111", "positions_angstrom": [[2.655, 10.014, 10.965], [1.558, 10.428, 15.826], [9.325, 9.639, 12.867], [2.818, 8.594, 11.636], [4.124, 10.448, 10.377], [8.188, 0.898, 6.76], [1.486, 5.811, 5.111], [1.807, 3.371, 15.035], [0.209, 5.107, 11.909], [5.612, 6.841, 7.107], [10.018, 4.666, 8.37], [6.527, 3.172, 9.972], [8.045, 1.299, 18.002], [2.063, 1.444, 7.731], [8.639, 9.19, 10.41], [3.98, 1.221, 5.782], [5.26, 0.381, 6.353], [0.76, 6.857, 7.426], [5.217, 0.581, 7.953], [10.128, 4.132, 5.864], [8.543, 2.496, 7.086], [6.962, 6.324, 7.906], [1.515, 7.2, 6.02], [6.756, 0.891, 5.948], [4.861, 9.972, 9.061], [1.65, 4.812, 11.232], [1.472, 1.986, 12.348], [0.376, 1.011, 15.972], [9.312, 0.175, 5.785], [1.274, 4.776, 14.468], [8.206, 4.815, 11.098], [3.014, 5.372, 11.945], [3.102, 7.544, 6.234], [9.141, 7.158, 11.983], [2.939, 3.424, 16.146], [2.269, 0.596, 12.115], [6.245, 9.333, 9.633], [9.251, 0.71, 13.33], [1.662, 10.162, 9.737], [10.379, 1.579, 9.28], [6.44, 5.782, 9.34], [4.446, 5.221, 12.825], [1.259, 4.335, 5.824], [4.125, 8.691, 8.368], [1.606, 5.493, 9.734], [7.865, 5.227, 7.04], [2.407, 1.551, 6.1], [6.942, 8.44, 12.43], [9.175, 5.554, 12.2], [0.943, 5.465, 8.247], [9.067, 4.085, 7.119], [7.762, 9.153, 9.053], [7.179, 3.353, 15.993], [0.387, 9.993, 7.65], [8.495, 8.604, 11.934], [10.375, 1.614, 12.492], [1.448, 0.438, 5.404], [2.138, 6.596, 16.098], [4.73, 6.714, 13.525], [7.754, 7.709, 8.338], [9.694, 0.66, 14.893], [8.077, 10.421, 8.105], [6.663, 4.629, 10.514], [0.887, 6.24, 15.112], [0.643, 8.482, 5.467], [5.111, 9.277, 6.028], [0.287, 9.986, 6.026], [4.492, 8.036, 6.912], [2.027, 2.975, 5.367], [0.948, 0.635, 8.651], [1.867, 4.512, 7.327], [1.727, 3.163, 11.27], [8.032, 10.181, 21.987], [8.44, 4.879, 17.736], [4.152, 10.174, 23.473], [5.554, 3.073, 19.47], [2.006, 3.367, 18.072], [2.734, 1.398, 18.015], [0.735, 4.954, 17.91], [1.806, 6.722, 18.188], [8.314, 8.5, 17.877], [4.416, 8.455, 19.416], [0.198, 1.419, 23.084], [1.751, 10.06, 18.142], [6.917, 1.432, 21.704], [8.286, 6.634, 19.759], [0.345, 10.154, 19.665], [5.449, 1.427, 23.097], [7.011, 6.831, 18.137], [2.79, 6.665, 21.993], [3.074, 8.474, 17.897], [1.343, 10.167, 23.511], [5.601, 6.757, 19.616], [4.152, 6.668, 23.475], [3.069, 6.762, 19.872], [1.344, 6.664, 23.512], [0.524, 8.379, 17.777], [6.597, 6.68, 23.525], [1.347, 3.166, 23.511], [0.303, 6.667, 19.637], [4.202, 4.924, 21.51], [0.2, 8.418, 23.088], [4.198, 1.422, 21.512], [0.199, 4.917, 23.087], [8.211, 5.058, 15.604], [7.857, 1.336, 13.019], [4.155, 3.176, 23.466], [5.922, 4.988, 17.896], [7.041, 3.129, 18.064], [9.682, 8.401, 19.387], [9.939, 6.094, 15.871], [4.338, 1.392, 19.331], [3.08, 3.222, 19.822], [9.746, 4.867, 19.322], [9.445, 1.431, 21.5], [-0.032, 0.723, 17.499], [9.449, 8.426, 21.504], [4.202, 8.417, 21.515], [9.402, 10.181, 23.458], [5.448, 4.927, 23.099], [8.035, 6.68, 21.993], [5.619, 10.238, 19.772], [6.92, 8.429, 21.707], [6.598, 3.178, 23.519], [6.594, 10.178, 23.516], [0.304, 2.942, 19.234], [4.58, 4.947, 19.472], [8.238, 10.118, 19.852], [1.671, 1.417, 21.696], [9.403, 6.675, 23.466], [8.31, 3.216, 19.771], [8.033, 3.181, 21.988], [2.788, 10.168, 21.994], [3.073, 10.147, 19.831], [9.577, 1.316, 19.35], [3.243, 5.073, 18.031], [9.446, 4.929, 21.504], [1.675, 8.416, 21.703], [6.92, 4.934, 21.709], [1.671, 4.916, 21.698], [0.603, 2.63, 15.921], [9.405, 3.177, 23.46], [5.451, 8.424, 23.102], [2.788, 3.169, 21.989], [4.916, 7.585, 11.076], [5.851, 8.6, 17.892], [7.318, 9.367, 15.103], [4.457, 5.342, 15.874], [6.182, 1.291, 14.842], [6.952, 6.546, 15.896], [9.522, 8.595, 15.711], [5.59, 5.203, 11.612], [6.171, 8.39, 14.219], [6.857, 10.198, 18.414], [4.908, 9.572, 14.182], [2.577, 8.892, 14.066], [8.562, 2.172, 10.574], [0.701, 7.469, 14.124], [8.626, 5.098, 13.64], [4.522, 4.04, 13.852], [5.649, 1.146, 17.69], [2.055, 2.392, 13.797]]}, "run_times": ["melt and quench of 2 cells with the learned potential PET-MAD, 64 runs (162 atoms): 2,042 to 5,028 s each on 4 vCPUs (AMD EPYC, Intel Xeon).", "r²SCAN relaxation, 128 runs (162 atoms): 118 to 1,230 s each on 16 vCPUs (AMD EPYC, Intel Xeon).", "HSE06 single point, 4 runs (162 atoms): 370 to 527 s each on 16 vCPUs (AMD EPYC)."]}